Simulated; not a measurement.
{"material": "amorphous SiO₂/largely crystalline HfO₂ with an oxide layer of 75% Eu and 25% U", "family": "dipole layers between amorphous silica and largely crystalline hafnia", "design": {"dopant": "Eu", "codopant": "U", "share": 25}, "added_cations_1e14_per_cm2": {"Eu": 5.44, "U": 1.81}, "method": "Learned potentials made this structure. NEP89 quenched the two films, and PET-MAD relaxed them, and then, with every mass set to 25 u, melted the middle of the stack at 5000 K, held it at 3200 K for 4.5 ps, cooled it to 1400 K in 9 ps and then to 100 K, and relaxed it. r²SCAN in VASP at 420 eV (PAW, Γ point, dipole correction) then relaxed it for up to 12 steps, towards 0.12 eV/Å. Atoms tagged 0 stayed where the potentials put them, and those tagged 2 moved as one body. A threshold shift is the vacuum step of a blank, which is the same stack with a layer of HfO₂, less this stack's. The learned potential is poor for open 4f shells, so it melted Y in place of Eu, and only the DFT relaxation tells the two apart. There Eu is trivalent, with its 4f electrons held in the core, so their levels are left out of the gap. Our DFT code has no PAW file of Eu, Gd or Yb with 4f in the core, so VASP calculated these cells. The undoped ones are our DFT code's.", "check_against_measurements": "This method missed its check: for six elements, differences between mean shifts were 0.32 V off, where 0.25 was allowed and predicting no change gives 0.44. That supports a large change's direction, and not its size. The other quantities are unchecked. No measured shift was compared for Eu. No measured shift was compared for U.", "limits": "There is no silicon channel, gate metal or fixed charge, and the layer was put at the interface by hand. The potentials have no explicit long-range electrostatics. PET-MAD's energies favour large dipoles more than r²SCAN's do, so it probably exaggerates differences between layers. The slab's free faces can set its gap. The melt's height is fixed by an assumed volume for each oxide, which the added thickness mostly repeats.", "note": "This is one small glass. Its step scatters from glass to glass by 0.6 to 1.2 V, depending on the layer, so only the mean of many is a prediction. A state's shares are of its weight inside VASP's PAW spheres, and another division would give other shares.", "zero_of_the_shifts": "The blank only adds HfO₂ to HfO₂, which should shift nothing, yet its vacuum step lies 0.26 ± 0.05 V from that of the stack with no layer, for an unknown cause. So the zero of these shifts is unsure by about that much, and those from the blank were mostly more negative than the measured ones.", "threshold_shift_of_all_cells_V": {"mean": -0.337, "standard_error": 0.071, "cells": 123, "mean_from_the_stack_with_no_layer": -0.099}, "r2SCAN": {"vacuum_step_hafnia_less_silica_eV": -1.277, "slab_gap_eV": 2.091, "highest_filled_state_shares": {"Si": 0.0, "O": 0.92, "Hf": 0.06, "Eu": 0.02, "U": 0.01}, "lowest_empty_state_shares": {"Si": 0.0, "O": 0.04, "Hf": 0.01, "Eu": 0.0, "U": 0.95}, "threshold_shift_V": -0.417, "largest_force_left_eV_per_angstrom": 0.302, "dopants": {"Eu": {"effective_coordination_number": 4.99, "oxygen_bond_angstrom": 2.265, "share_of_its_oxygens_on_Si": 0.58, "share_of_its_oxygens_on_Hf": 0.38}, "U": {"effective_coordination_number": 4.26, "oxygen_bond_angstrom": 2.002, "share_of_its_oxygens_on_Si": 0.2, "share_of_its_oxygens_on_Hf": 0.4}}, "Si_O_Si_bridges": 38, "oxygens_on_one_Si": 20, "O_O_bonds": 0}, "structure_from_the_learned_potentials": {"cell_angstrom": [10.5, 10.5, 30.0], "elements": "Si O O O O O Si O O O O O Si Si O Si O O O Si O O O Si O Si Si Si O O Si Si O Si Si Si O O O Si Si O Si O O Si O O O O O Si O Si O O O O Si O Si O Si O O O O O O O O O O O O O O O Hf Hf O O O O O Hf Hf Hf Hf O O O O O O O Hf O Hf Hf O Hf O Hf Hf O O O O O Hf O O O O O O Hf O O O Hf O O Hf Hf O Hf O O Hf O Hf Hf O Hf O O O O O O Hf Hf O Eu O O O O O O O O Eu Eu Eu Eu U O U O Eu O O O O", "tags": "11011111001111111000010010000111011000100000100000101010101000101110011111122212122121211121221121222221222111211212211212111112221221221112221111111111111111111111111", "positions_angstrom": [[10.379, 1.568, 11.956], [9.1, 8.66, 17.315], [5.498, 1.942, 7.982], [1.663, 3.253, 14.993], [8.582, 9.924, 15.011], [0.907, 7.353, 18.554], [1.807, 6.067, 9.374], [0.514, 8.477, 15.569], [8.62, 5.064, 6.882], [3.021, 6.167, 8.188], [8.437, 7.212, 15.097], [8.842, 3.966, 10.976], [3.498, 10.48, 17.222], [7.809, 3.036, 11.804], [2.409, 5.994, 10.854], [5.266, 4.237, 17.224], [10.284, 6.098, 11.478], [2.45, 4.68, 5.979], [6.457, 4.384, 8.211], [3.416, 8.642, 6.443], [3.221, 0.674, 7.622], [8.476, 5.879, 9.329], [1.993, 8.897, 7.239], [6.089, 3.212, 7.16], [5.68, 3.246, 18.506], [8.752, 9.887, 7.504], [2.376, 6.126, 6.674], [6.188, 8.374, 7.994], [5.011, 3.895, 6.156], [4.044, 1.694, 10.115], [0.816, 3.974, 13.794], [5.062, 1.781, 11.436], [9.232, 0.253, 6.205], [9.654, 5.217, 10.247], [1.328, 6.322, 12.055], [0.744, 7.982, 7.766], [3.233, 3.182, 7.975], [9.786, 8.64, 7.677], [1.035, 7.52, 9.277], [7.53, 5.58, 7.998], [8.826, 3.444, 6.783], [0.48, 1.343, 7.822], [0.002, 1.269, 6.263], [3.533, 9.895, 5.413], [0.538, 4.963, 9.327], [3.462, 3.5, 6.375], [7.404, 2.807, 6.312], [4.726, 8.61, 7.376], [8.807, 0.345, 8.824], [3.287, 2.171, 5.469], [6.086, 5.173, 20.473], [3.953, 1.818, 8.524], [0.508, 0.314, 12.692], [2.821, 0.724, 6.016], [4.244, 2.377, 12.674], [9.991, 2.781, 5.856], [6.419, 2.731, 11.052], [9.069, 2.975, 8.325], [5.226, 10.044, 15.033], [6.768, 6.92, 7.576], [9.789, 1.638, 8.882], [0.836, 6.633, 6.835], [7.831, 8.605, 14.369], [7.237, 9.408, 7.33], [9.99, 4.501, 14.583], [10.471, 1.676, 10.335], [5.948, 0.989, 14.816], [3.229, 7.18, 5.762], [1.272, 0.677, 5.502], [0.421, 2.941, 12.605], [6.592, 5.222, 17.174], [6.294, 8.58, 9.575], [8.886, 6.916, 18.983], [9.161, 5.296, 16.952], [6.041, 1.966, 20.777], [9.935, 5.352, 24.538], [1.878, 5.358, 24.577], [7.446, 3.61, 22.769], [2.178, 1.867, 19.198], [0.73, 0.102, 24.158], [0.804, 5.269, 20.104], [9.972, 3.601, 22.581], [1.879, 8.851, 24.577], [0.986, 0.11, 18.897], [4.68, 5.364, 24.519], [10.117, 0.118, 20.471], [3.31, 8.856, 23.043], [10.083, 3.615, 20.357], [0.007, 3.604, 16.468], [3.512, 8.921, 20.89], [4.681, 1.863, 24.521], [1.169, 5.41, 16.849], [9.972, 7.104, 22.581], [4.721, 7.108, 22.561], [6.281, 7.117, 18.916], [6.307, 0.247, 18.906], [8.563, 5.359, 23.065], [8.857, 5.334, 20.94], [8.562, 1.859, 23.065], [0.73, 7.104, 24.16], [7.448, 7.111, 22.77], [5.971, 0.112, 24.153], [4.68, 8.861, 24.517], [2.23, 8.843, 19.244], [0.732, 3.603, 24.16], [2.192, 0.104, 22.759], [4.72, 3.607, 22.564], [3.508, 1.771, 20.854], [3.028, 1.495, 16.902], [3.625, 5.413, 20.95], [5.972, 3.61, 24.152], [8.758, 1.826, 20.926], [6.004, 8.873, 20.723], [7.12, 5.361, 24.582], [3.014, 3.664, 19.243], [2.194, 3.607, 22.762], [9.935, 8.86, 24.537], [2.325, 5.514, 18.56], [5.332, 3.62, 15.719], [1.882, 1.853, 24.577], [8.906, 0.427, 18.798], [5.972, 7.111, 24.15], [3.929, 5.066, 17.414], [3.427, 7.186, 18.999], [4.927, 7.093, 20.426], [7.505, 5.471, 19.081], [0.814, 8.802, 20.678], [3.312, 1.856, 23.045], [7.123, 1.863, 24.587], [7.444, 0.113, 22.771], [4.686, 3.644, 20.463], [7.12, 8.862, 24.583], [3.31, 5.358, 23.045], [5.0, 0.092, 20.492], [2.192, 7.106, 22.758], [8.562, 8.862, 23.064], [8.838, 8.924, 20.856], [0.611, 3.062, 18.341], [8.057, 3.289, 15.971], [4.719, 0.109, 22.564], [9.94, 1.853, 24.534], [9.97, 0.1, 22.578], [10.221, 7.036, 20.451], [7.401, 1.873, 19.334], [7.566, 3.428, 13.353], [1.677, 9.403, 13.857], [1.58, 7.767, 12.649], [10.009, 1.704, 15.894], [8.669, 1.56, 12.131], [1.643, 5.202, 13.183], [3.599, 0.067, 18.901], [5.738, 0.344, 11.69], [8.498, 3.601, 19.006], [6.391, 5.89, 14.086], [7.304, 9.672, 11.046], [3.871, 2.282, 14.757], [10.348, 10.374, 16.939], [8.099, 1.466, 14.59], [7.407, 4.841, 15.092], [3.704, 10.237, 14.397], [10.106, 7.037, 16.668], [6.2, 8.804, 14.676], [7.529, 8.9, 19.037], [0.789, 1.939, 20.672], [2.299, 9.408, 17.107], [4.895, 9.932, 16.644], [7.982, 8.656, 12.765]]}, "structure_after_r2SCAN": {"cell_angstrom": [10.5, 10.5, 30.0], "elements": "Si O O O O O Si O O O O O Si Si O Si O O O Si O O O Si O Si Si Si O O Si Si O Si Si Si O O O Si Si O Si O O Si O O O O O Si O Si O O O O Si O Si O Si O O O O O O O O O O O O O O O Hf Hf O O O O O Hf Hf Hf Hf O O O O O O O Hf O Hf Hf O Hf O Hf Hf O O O O O Hf O O O O O O Hf O O O Hf O O Hf Hf O Hf O O Hf O Hf Hf O Hf O O O O O O Hf Hf O Eu O O O O O O O O Eu Eu Eu Eu U O U O Eu O O O O", "tags": "11011111001111111000010010000111011000100000100000101010101000101110011111122212122121211121221121222221222111211212211212111112221221221112221111111111111111111111111", "positions_angstrom": [[10.177, 1.711, 11.968], [8.523, 8.917, 17.2], [5.498, 1.942, 7.982], [1.2, 3.479, 15.046], [8.171, 10.098, 14.888], [0.293, 7.649, 18.509], [1.818, 6.076, 9.383], [-0.018, 8.478, 15.508], [8.62, 5.064, 6.882], [3.021, 6.167, 8.188], [7.861, 7.369, 15.081], [8.774, 4.073, 10.893], [2.945, 10.747, 17.103], [7.64, 3.235, 11.664], [2.378, 6.009, 10.883], [4.734, 4.683, 17.076], [10.241, 6.189, 11.426], [2.45, 4.68, 5.979], [6.457, 4.384, 8.211], [3.416, 8.642, 6.443], [3.221, 0.674, 7.622], [8.484, 5.965, 9.285], [1.993, 8.897, 7.239], [6.089, 3.212, 7.16], [5.174, 3.731, 18.398], [8.752, 9.887, 7.504], [2.376, 6.126, 6.674], [6.188, 8.374, 7.994], [5.011, 3.895, 6.156], [4.005, 1.655, 10.107], [0.467, 4.182, 13.766], [4.977, 1.952, 11.421], [9.232, 0.253, 6.205], [9.645, 5.292, 10.202], [1.272, 6.416, 12.037], [0.744, 7.982, 7.766], [3.233, 3.182, 7.975], [9.786, 8.64, 7.677], [1.051, 7.532, 9.276], [7.53, 5.58, 7.998], [8.826, 3.444, 6.783], [0.48, 1.343, 7.822], [0.002, 1.269, 6.263], [3.533, 9.895, 5.413], [0.534, 4.986, 9.317], [3.462, 3.5, 6.375], [7.404, 2.807, 6.312], [4.726, 8.61, 7.376], [8.807, 0.345, 8.824], [3.287, 2.171, 5.469], [5.382, 5.505, 20.436], [3.953, 1.818, 8.524], [0.193, 0.441, 12.763], [2.821, 0.724, 6.016], [4.121, 2.651, 12.569], [9.991, 2.781, 5.856], [6.284, 2.882, 10.871], [9.069, 2.975, 8.325], [4.776, 10.273, 15.024], [6.768, 6.92, 7.576], [9.789, 1.638, 8.882], [0.836, 6.633, 6.835], [7.381, 8.779, 14.31], [7.237, 9.408, 7.33], [9.585, 4.724, 14.426], [10.41, 1.72, 10.356], [5.483, 1.237, 14.97], [3.229, 7.18, 5.762], [1.272, 0.677, 5.502], [0.246, 3.085, 12.585], [6.089, 5.625, 16.988], [6.224, 8.623, 9.571], [8.279, 7.078, 18.738], [8.631, 5.404, 16.745], [5.364, 2.318, 20.6], [9.219, 5.678, 24.366], [1.162, 5.684, 24.405], [6.73, 3.936, 22.597], [1.514, 2.155, 19.091], [0.014, 0.428, 23.986], [0.114, 5.555, 19.98], [9.257, 3.928, 22.409], [1.164, 9.178, 24.405], [0.36, 0.394, 18.808], [3.964, 5.69, 24.347], [9.431, 0.418, 20.319], [2.595, 9.183, 22.871], [9.433, 3.914, 20.233], [-0.501, 3.834, 16.346], [2.817, 9.253, 20.773], [3.966, 2.189, 24.349], [0.597, 5.673, 16.857], [9.256, 7.43, 22.409], [4.005, 7.435, 22.388], [5.637, 7.366, 18.827], [5.62, 0.629, 18.748], [7.847, 5.686, 22.893], [8.148, 5.678, 20.789], [7.847, 2.186, 22.893], [0.015, 7.431, 23.988], [6.732, 7.438, 22.598], [5.255, 0.438, 23.981], [3.964, 9.187, 24.345], [1.567, 9.167, 19.166], [0.016, 3.93, 23.988], [1.476, 0.43, 22.587], [4.004, 3.933, 22.392], [2.835, 2.082, 20.706], [2.615, 1.785, 16.773], [2.883, 5.747, 20.702], [5.257, 3.937, 23.98], [8.072, 2.121, 20.777], [5.302, 9.216, 20.533], [6.404, 5.688, 24.41], [2.403, 3.921, 19.052], [1.479, 3.933, 22.59], [9.22, 9.186, 24.365], [1.79, 5.838, 18.554], [4.777, 4.034, 15.589], [1.166, 2.179, 24.405], [8.266, 0.763, 18.64], [5.257, 7.438, 23.977], [3.408, 5.488, 17.397], [2.812, 7.58, 18.853], [4.266, 7.429, 20.292], [6.802, 5.713, 19.023], [0.126, 9.108, 20.566], [2.596, 2.182, 22.873], [6.407, 2.189, 24.415], [6.729, 0.439, 22.599], [4.04, 3.961, 20.304], [6.404, 9.189, 24.411], [2.595, 5.685, 22.873], [4.337, 0.444, 20.346], [1.476, 7.433, 22.586], [7.847, 9.188, 22.892], [8.154, 9.201, 20.649], [-0.028, 3.271, 18.22], [7.447, 3.512, 15.791], [4.003, 0.436, 22.392], [9.224, 2.18, 24.362], [9.255, 0.426, 22.406], [9.528, 7.344, 20.303], [6.771, 2.202, 19.181], [7.252, 3.711, 13.158], [1.351, 9.466, 13.928], [1.498, 7.882, 12.583], [9.469, 1.985, 15.705], [8.472, 1.766, 12.044], [1.455, 5.32, 13.217], [2.944, 0.319, 18.778], [5.736, 0.598, 11.878], [7.878, 3.913, 18.893], [5.891, 6.114, 13.83], [7.216, 9.834, 11.005], [3.422, 2.558, 14.627], [9.818, 10.62, 16.744], [7.598, 1.674, 14.399], [6.922, 5.124, 14.908], [3.329, 10.494, 14.279], [9.492, 7.218, 16.715], [5.772, 9.062, 14.627], [6.826, 9.226, 18.787], [0.114, 2.242, 20.549], [1.653, 9.79, 16.878], [4.308, 10.029, 16.595], [7.622, 8.678, 12.728]]}, "run_times": ["melt and quench of 2 cells with the learned potential PET-MAD, 64 runs (167 atoms): 3,577 to 6,317 s each on 4 vCPUs (AMD EPYC, Intel Xeon).", "r²SCAN relaxation in VASP, 128 runs (167 atoms): 1,064 to 16,756 s each on 16 vCPUs (AMD EPYC, Intel Xeon).", "HSE06 single point in VASP, 4 runs (167 atoms): 1,799 to 2,546 s each on 16 vCPUs (AMD EPYC)."]}